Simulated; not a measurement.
{"formula": "MnNbVO6", "space_group": "P2_1/m", "property": "relaxed structure and formation energy", "method": {"name": "r²SCAN+U (U = 1.7 eV on Mn and 1 eV on V)", "program": "dft", "known_error": "On oxides and halides with a U in our tests, it missed measured formation enthalpies by 0.03 eV per atom and volumes by 1% on average. Its competing phases and elements may have used any of our builds. Put on one zero, their energies agreed within 0.13 meV per atom in nine of ten, but about one magnetic run in fifty ended in another state."}, "notes": ["A learned potential took the relaxation's first steps, and DFT finished it. No distortion of lower symmetry was looked for, except any that an order of spins or orbitals brings, so the crystal may be unstable against one.", "The hull is built from a list of measured and predicted phases of these elements, in the same method. Most of those were relaxed by a learned potential and then loosely by DFT, which in a few left the potential's cell as it was.", "The energies of the metals with a U, and of O₂, F₂ and Cl₂, each have a shift that is fitted to measured formation enthalpies.", "A label such as O1 counts that element's sites, in the structure's order.", "The formation energy is relative to Mn's fitted energy, bcc Nb, V's fitted energy and O₂'s fitted energy.", "Our list of phases has no other structure of this formula, so none was compared.", "Its gap is called direct or indirect in the zone of the magnetic cell, which is twice as large as the crystal's primitive cell and folds its bands.", "In our tests on oxides of divalent Mn or Ni, the gap in r²SCAN with a U was mostly too narrow, by up to 1.8 eV.", "r²SCAN+U can choose the wrong magnetic order, or give one to a crystal that really has none."], "structure": {"cell": {"a": 6.78, "b": 3.644, "c": 9.213, "beta": 108.17}, "sites": [["Mn", "2e", 0.2303, 0.25, 0.2445], ["Nb", "2e", 0.777, 0.25, 0.4264], ["V", "2e", 0.696, 0.25, 0.0574], ["O", "2e", 0.1216, 0.25, 0.5606], ["O", "2e", 0.3828, 0.25, 0.9485], ["O", "2e", 0.5396, 0.25, 0.267], ["O", "2e", 0.7114, 0.25, 0.6043], ["O", "2e", 0.7986, 0.25, 0.9161], ["O", "2e", 0.9084, 0.25, 0.2186]], "relaxed_in": "r²SCAN+U (U = 1.7 eV on Mn and 1 eV on V)", "before_relaxation": {"source": "a calculated one from the Open Quantum Materials Database", "space_group": "P2_1/m", "cell": {"a": 6.731, "b": 3.635, "c": 9.114, "beta": 108.21}, "sites": [["Mn", "2e", 0.232, 0.25, 0.236], ["Nb", "2e", 0.7743, 0.25, 0.4283], ["V", "2e", 0.6965, 0.25, 0.0632], ["O", "2e", 0.1187, 0.25, 0.5615], ["O", "2e", 0.3789, 0.25, 0.9443], ["O", "2e", 0.5424, 0.25, 0.2555], ["O", "2e", 0.694, 0.25, 0.6039], ["O", "2e", 0.8004, 0.25, 0.9154], ["O", "2e", 0.9196, 0.25, 0.223]]}}, "values": {"formation_energy_eV_per_atom": -2.559, "energy_above_hull_meV_per_atom": 38, "band_gap_eV": 1.5, "gap_is_direct": false, "least_direct_gap_eV": 1.52, "density_g_per_cm3": 4.53, "volume_Å3_per_atom": 12.01, "magnetic_order": "antiferromagnetic", "kind_of_order_is_decided_in_this_method": true, "net_moment_μB_per_formula_unit": 0.0, "dimensions_of_bonding": 3, "is_polar": false, "nearest_neighbours_Å": {"V–O": 1.66, "Nb–O": 1.81, "Mn–O": 2.04}, "neighbours": {"Mn": "6 O at 2.04 to 2.32 Å [MnO₆ octahedron, uneven bonds, angles 74 to 108°]", "Nb": "6 O (4 at 1.81 to 1.94 and 2 at 2.28 to 2.35 Å) [NbO₆ octahedron, uneven bonds, angles 71 to 109°]", "V": "6 O (5 at 1.66 to 2.05 and 1 at 2.48 Å) [VO₆ octahedron, uneven bonds, angles 75 to 104°]", "O1": "3 Nb (2 at 1.94 and 1 at 2.28 Å, the nearest two 140° apart)", "O2": "3 V (2 at 1.89 and 1 at 2.05 Å)", "O3": "1 Nb at 1.81 Å, 1 Mn at 2.04 Å (Nb–O–Mn 135°) and 1 V at 2.48 Å", "O4": "1 Nb at 1.83 Å and 2 Mn at 2.25 Å", "O5": "1 V at 1.66 Å and 2 Mn at 2.32 Å", "O6": "1 V at 1.72 Å, 1 Mn at 2.12 Å and 1 Nb at 2.35 Å"}, "shortest_distances_of_other_pairs_Å": {"V–V": 3.12, "Nb–V": 3.27, "Nb–Nb": 3.43, "Mn–V": 3.49, "Mn–Nb": 3.55, "Mn–Mn": 3.64}, "lowest_mixture_of_other_formulas": [{"formula": "Mn2V2O7", "space_group": "C2/m", "share_of_atoms": 0.407, "formation_energy_eV_per_atom": -2.33}, {"formula": "MnNb2O6", "space_group": "Pbcn", "share_of_atoms": 0.333, "formation_energy_eV_per_atom": -2.861, "structure_is_from": "the Materials Project"}, {"formula": "NbVO5", "space_group": "Pnma", "share_of_atoms": 0.259, "formation_energy_eV_per_atom": -2.678, "structure_is_from": "the Materials Project"}], "energy_above_that_mixture_meV_per_atom": 38}, "notes_on_the_results": {"notes": ["Through its 6 O, Mn shares edges with 2 Mn, and corners with 4 Nb and 4 V. Through its 6 O, Nb shares edges with 2 Nb and 1 V, and corners with 4 Mn and 2 Nb (Nb–O–Nb 140°). Through its 6 O, V shares edges with 1 Nb and 2 V, and corners with 4 Mn and 2 V (V–O–V 148°).", "Occupations of the d shells' natural orbitals, out of 1 for each spin, with U = 1.7 eV on Mn and 1 eV on V: Mn, majority 1.00, 0.99 × 2, 0.97, 0.96 and minority 0.10, 0.06, 0.03 × 2, 0.02; V, majority 0.38, 0.36, 0.33 × 2, 0.28 and minority 0.36, 0.34, 0.29, 0.26, 0.23."]}, "run_times": {"relaxation_and_ground_state": ["The learned potential PET-OMat, first guess at the structure, which DFT may not use (18 atoms): 11 s on 4 vCPUs (AMD EPYC).", "r²SCAN+U single point, 7 runs (18 atoms, spin-polarised): from 16 s (30 k-points, light settings) to 26 s (48 k-points) on 4 vCPUs (Intel Xeon), summing to 2.2 min.", "r²SCAN+U single point, 12 runs (spin-polarised): from 5 s (36 atoms, 18 k-points, light settings) to 56 s (36 atoms, 108 k-points) on 16 vCPUs, summing to 3.3 min.", "r²SCAN+U relaxation (18 atoms, 48 k-points, spin-polarised, 9 steps): 16 s on 16 vCPUs (Intel Xeon).", "r²SCAN+U single point with band energies, 3 runs (36 atoms, 108 k-points, spin-polarised): from 34 s (bands at 66 k-points) to 76 s (bands at 40 k-points) on 16 vCPUs, summing to 3.0 min.", "Together these used 1.9 vCPU-hours."]}}